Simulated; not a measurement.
{"formula": "Cu2FeF6", "space_group": "P2_1/c", "property": "magnetic ground state among collinear orders", "method": {"name": "r²SCAN+U (U = 3 eV on Cu and 2.5 eV on Fe)", "program": "dft", "known_error": "On oxides and halides with a U in our tests, it told rightly whether a magnet has a net moment or is an antiferromagnet in 158 of 184, missed measured ordered moments by 0.3 μB on average, and gave an order to 10 of 11 that really have none. Its competing phases and elements may have used any of our builds. Put on one zero, their energies agreed within 0.13 meV per atom in nine of ten, but about one magnetic run in fifty ended in another state."}, "notes": ["The moments are spins alone, and a site's is that within a sphere whose radius is about 0.4 of its atom's shortest bond.", "A label such as F2 counts that element's sites, in the structure's order.", "In our tests on five chlorides and bromides, the gap in r²SCAN with a U was up to 1.5 eV too narrow. We have tested no fluoride, whose gap may be several eV too narrow.", "Where Cu is beyond divalent, the gap and the moments can be false: r²SCAN with a U gave both to LaCuO₃, whose films are paramagnetic metals (Wang et al., arXiv:2504.07369, 2025).", "With a U, an order of the d orbitals can distort a crystal far more than it really does."], "caution": "Some of these results are doubtful; see the notes after them.", "structure": {"cell": {"a": 4.548, "b": 5.715, "c": 9.61, "beta": 118.23}, "sites": [["Cu", "4e", 0.1731, 0.0002, 0.6782], ["Fe", "2a", 0, 0, 0], ["F", "4e", 0.0801, 0.1539, 0.8264], ["F", "4e", 0.1975, 0.6585, 0.004], ["F", "4e", 0.4217, 0.1383, 0.1653]], "relaxed_in": "r²SCAN+U (U = 3 eV on Cu and 2.5 eV on Fe)", "starting_structure": "a calculated one from the Alexandria database"}, "values": {"magnetic_order": "antiferromagnetic", "kind_of_order_is_decided_in_this_method": true, "net_moment_μB_per_formula_unit": 0.0, "site_moments_μB": {"Cu": [0.77, -0.77], "Fe": [3.49, -3.49], "F2": [0.1, -0.1], "F1": [0.08, -0.08]}, "list_of_orders": [{"order": "the ground state's order (spins opposed in none of the Cu–Cu pairs at 3.02 Å, none of the Cu–Fe pairs at 3.23 Å, none at 3.54 Å, all at 3.56 Å, none of the Cu–Cu pairs at 3.82 Å and all at 3.87 Å)", "energy_meV_per_magnetic_atom": -9.5}, {"order": "spins opposed in none of the Cu–Cu pairs at 3.02 Å, all of the Cu–Fe pairs at 3.23 Å, none at 3.54 Å, all at 3.56 Å, all of the Cu–Cu pairs at 3.82 Å and none at 3.87 Å", "energy_meV_per_magnetic_atom": -6.2}, {"order": "spins opposed in all of the Cu–Cu pairs at 3.02 Å, half of the Cu–Fe pairs at 3.23 Å, half at 3.54 Å, half at 3.56 Å, none of the Cu–Cu pairs at 3.82 Å and none at 3.87 Å", "energy_meV_per_magnetic_atom": -2.7}, {"order": "Cu opposed to Fe (spins opposed in none of the Cu–Cu pairs at 3.02 Å, all of the Cu–Fe pairs at 3.23 Å, all at 3.54 Å, all at 3.56 Å, none of the Cu–Cu pairs at 3.82 Å and none at 3.87 Å)", "energy_meV_per_magnetic_atom": -1.6}, {"order": "parallel spins", "energy_meV_per_magnetic_atom": 0}]}, "ground_state": {"method": "r²SCAN+U", "program": "dft", "energy_above_hull_meV_per_atom": 54}, "notes_on_the_results": {"notes": ["By their coarse meshes of k-points, the list's energies can be several meV off.", "The crystal's relaxation began in space group Pnnm with 18 atoms in the primitive cell, and didn't keep that symmetry.", "The lowest calculated mixture of competing phases rests on the fitted energy of Cu, with which that metal's compounds are usually off by 0.1 eV for each of its atoms, and seldom by over 0.3. Alloys and other metal-rich compounds of Cu are left out in r²SCAN+U, and one of them might lower the mixture.", "Spins are parallel out to 3.53 Å, and opposed in all of the Cu–Fe pairs at 3.56 Å and in none of the Cu–Cu pairs at 3.82 Å.", "This is the lowest state found from 22 collinear starts. The list's distances and energies, per Cu or Fe atom, are from rougher runs with fewer k-points, on the structure relaxed from parallel spins. With the two compared states relaxed and with the full k-points, this state lies 9.9 meV per Cu or Fe atom below parallel spins. The list leaves out further states, from −2.5 up.", "The electrons with a U may settle in several states, and this is the lowest that a search found in this cell. The orbitals with a U have less symmetry than the starting structure, and the atoms were free to follow."]}}